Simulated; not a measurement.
{"series": "Loss of NHMe from Sn(NHMe)Z3 as a radical, in the gas", "what_changes": "the ligand Z, which stays", "about": "These values are gathered from the members' own records, and the series may have further members that aren't given here. A pair of members is compared in the methods that have both. The methods disagree on it if two put it in opposite orders, each by more than any stated margin, and it's otherwise too close to tell if one is within that margin. Signs are counted likewise. A percentage is null where the mean size is within the margin. Agreement between methods doesn't show that they're right.", "quantities": [{"quantity": "the reaction's enthalpy at 298 K, in kJ/mol", "methods_and_checks": ["Single points, in Gaussian bases, on PBE0-D3(BJ) structures, with shared vibrational and spin–orbit terms. CCSD(T) is in a triple-zeta basis, with MP2's correction to quadruple zeta. A member may never have been made. The check that follows covers only the members that are marked as within it. On 36 measured main-group bond enthalpies (nearly all to H, halogens or alkyls, and none of them to Ga or In), ωB97M-V is off by a mean of 10 kJ/mol (3.1%), and passes the marks that were set beforehand."], "members": [{"member": "SnH3(NHMe) (Z = H)", "ωB97M-V": 273.8, "PBE0-D3(BJ)": 262.9, "r²SCAN-D4": 250.0, "ωB97M(2)": 282.3, "CCSD(T)": 279.4}, {"member": "SnMe3(NHMe) (Z = Me)", "ωB97M-V": 289.0, "PBE0-D3(BJ)": 275.9, "r²SCAN-D4": 262.6, "ωB97M(2)": 296.9, "CCSD(T)": 295.3}, {"member": "SnCl3(NHMe) (Z = Cl)", "ωB97M-V": 267.1, "PBE0-D3(BJ)": 252.8, "r²SCAN-D4": 239.7, "ωB97M(2)": 279.0, "CCSD(T)": 276.4}, {"member": "Sn(NHMe)4 (Z = NHMe, methylamido)", "ωB97M-V": 268.4, "PBE0-D3(BJ)": 245.6, "r²SCAN-D4": 221.8, "ωB97M(2)": 275.9, "CCSD(T)": 273.9}], "agreement": {"margin": 4.0, "all methods": {"on_each_member's_sign": {"agree": 4, "disagree": 0}, "on_each_pair's_order": {"agree": 4, "disagree": 0, "too_close_to_tell": 2}}, "PBE0-D3(BJ) against ωB97M-V": {"on_each_member's_sign": {"agree": 4, "disagree": 0}, "on_each_pair's_order": {"agree": 5, "disagree": 0, "too_close_to_tell": 1}, "mean_difference": -15.3, "mean_absolute_difference_as_percent_of_the_mean_size": 5.6, "mean_absolute_difference_in_changes_between_members_as_percent_of_their_mean_size": 51.9}, "r²SCAN-D4 against ωB97M-V": {"on_each_member's_sign": {"agree": 4, "disagree": 0}, "on_each_pair's_order": {"agree": 5, "disagree": 0, "too_close_to_tell": 1}, "mean_difference": -31.0, "mean_absolute_difference_as_percent_of_the_mean_size": 11.3, "mean_absolute_difference_in_changes_between_members_as_percent_of_their_mean_size": 97.6}, "ωB97M(2) against ωB97M-V": {"on_each_member's_sign": {"agree": 4, "disagree": 0}, "on_each_pair's_order": {"agree": 4, "disagree": 0, "too_close_to_tell": 2}, "mean_difference": 8.95, "mean_absolute_difference_as_percent_of_the_mean_size": 3.3, "mean_absolute_difference_in_changes_between_members_as_percent_of_their_mean_size": 19.4}, "CCSD(T) against ωB97M-V": {"on_each_member's_sign": {"agree": 4, "disagree": 0}, "on_each_pair's_order": {"agree": 4, "disagree": 0, "too_close_to_tell": 2}, "mean_difference": 6.67, "mean_absolute_difference_as_percent_of_the_mean_size": 2.4, "mean_absolute_difference_in_changes_between_members_as_percent_of_their_mean_size": 17.0}}}, {"quantity": "the length of the bond that breaks, in Å", "methods_and_checks": ["Relaxed in PBE0-D3(BJ), in the DFT code. On 33 measured gas-phase bond lengths, PBE0-D3(BJ) is off by a mean of 0.009 Å (0.5%), and passes the marks that were set beforehand."], "members": [{"member": "SnH3(NHMe) (Z = H)", "PBE0-D3(BJ)": 2.03}, {"member": "SnMe3(NHMe) (Z = Me)", "PBE0-D3(BJ)": 2.042}, {"member": "SnCl3(NHMe) (Z = Cl)", "PBE0-D3(BJ)": 1.993}, {"member": "Sn(NHMe)4 (Z = NHMe, methylamido)", "PBE0-D3(BJ)": 2.019}]}]}